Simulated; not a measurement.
{"formula": "Tl2BaPaF8", "space_group": "I-4m2", "property": "Bader charges", "method": {"name": "r²SCAN, with Bader's analysis of the density", "program": "our DFT code", "known_error": "In our tests on over 100 crystals, our DFT code's and VASP's mean charges of an element differed by 0.01 e in the median, and by about 0.3 e at most, in perchlorates, where our DFT code's match a calculation with all the electrons."}, "notes": ["A Bader charge is not an oxidation state: in a salt it's usually smaller, and in an alloy it also counts how the atoms share the space.", "Our own script averages the atoms' charges, and gives any maximum of the density on a bond between two like atoms of a non-metal or metalloid to those atoms.", "The values leave out spin–orbit coupling.", "The remaining notes are on the crystal's structure and ground state.", "Few compounds of Pa have been made, so a missing competing phase is likelier than usual.", "A partly filled 5f shell has several states in r²SCAN, and a calculation can end in one that is up to 0.1 eV per atom above the lowest, with another gap and another ranking of the magnetic orders.", "r²SCAN puts the filled 5f levels of protactinium too high and the empty ones too low, so the real gap may be much wider than r²SCAN's, as it was by 1.5 to 2 eV in our tests of three dioxides.", "r²SCAN can choose the wrong magnetic order, or give one to a crystal that really has none."], "caution": "The crystal's structure or ground state is in some doubt; see the notes after the results.", "values": {"mean_charges_e": {"Tl": 0.89, "Ba": 1.74, "Pa": 2.94, "F": -0.81}, "mean_basin_volumes_Å3": {"Tl": 29.0, "Ba": 24.9, "Pa": 16.9, "F": 15.5}}, "structure": {"cell": {"a": 6.231, "c": 11.817}, "sites": [["Tl", "2a", 0, 0, 0], ["Tl", "2c", 0, 0.5, 0.25], ["Ba", "2b", 0, 0, 0.5], ["Pa", "2d", 0, 0.5, 0.75], ["F", "16j", 0.2077, 0.2774, 0.6362]], "relaxed_in": "r²SCAN", "starting_structure": "a calculated one from the Alexandria database"}, "ground_state": {"method": "r²SCAN", "program": "our DFT code", "energy_above_hull_meV_per_atom": 42, "magnetic_order": "ferromagnetic", "kind_of_order_is_decided_in_this_method": false}, "notes_on_the_results": {"notes": ["The basins leave out 3% of the cell, where the density is under 0.001 electrons per bohr³.", "The remaining notes are on the crystal's structure and ground state.", "The ground state's moments on protactinium are the spins alone, without the orbital moments that spin–orbit coupling brings. The real moments on protactinium, and their order, may be quite different, or they may vanish.", "The magnetic order is undecided, since the lowest states are too close to rank with confidence."]}, "run_times": {"this_property": ["Our DFT code, r²SCAN single point with Bader charges (12 atoms, 6×6×6 k-mesh, spin-polarised): 85 s on 4 vCPUs (Intel Xeon)."]}}